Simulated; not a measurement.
{"formula": "Cd8Te7Se", "space_group": "F-43m", "property": "surface energy and band edges", "of": {"face": "(2 1 0)", "terminations": ["Cd (out of 3 Cd), with Cd at 0.09 Å beneath it as cut", "2 Cd (out of 3 Cd), with Te3Se at 0.71 Å beneath it as cut"]}, "method": {"name": "r²SCAN+rVV10 on a slab", "program": "dft", "known_error": "In our r²SCAN tests on ten faces, ionisation energies were 0.8 eV too low on average and up to 1.7 (MgO and ZnO), and seven faces' affinities 0.4 eV off on average and up to 1.2; the surface energy is untested."}, "notes": ["The band edges are the crystal's own, and leave out the face's states in the gap, which either side may hold.", "The cut shares one plane's atoms unevenly between the two sides, and a face that ends in a whole plane can have very different values.", "The cut breaks 8.0 Cd–Te (2.81 to 2.83 Å) and 0.5 Cd–Se (2.69 Å) bonds per nm², for the two new faces together.", "The slab's two sides differ, so its energy and stress are their means, and any pair of numbers is in the order of the terminations.", "The slab is bare and stoichiometric. A learned potential (PET-OMat) chose its cut and starting positions, from which r²SCAN+rVV10 relaxed it, with its middle held. A reconstruction may have been missed.", "The remaining notes are on the crystal's structure and ground state.", "Without spin–orbit coupling, a narrow gap in r²SCAN+rVV10 of a compound of Sb, Te, Hg or Tl can be too wide as well as too narrow.", "With spin–orbit coupling a gap in r²SCAN+rVV10 is usually too narrow, so it needn't be nearer the real one than the gap without."], "caution": "Some of these results are doubtful; see the notes after them.", "values": {"mean_surface_energy_J_per_m2": 0.57, "ionisation_energy_eV": [5.63, 5.65], "electron_affinity_eV": [4.65, 4.67], "filled_surface_states_above_valence_top_eV": 0.44, "mean_tensile_surface_stress_averaged_over_directions_N_per_m": 0.2, "outer_atoms_move_out_from_slab_middle_A": [{"Cd": -1.24}, {"Cd": {"least": -1.42, "greatest": -1.19}}]}, "structure": {"cell": {"a": 12.931}, "sites": [["Cd", "16e", 0.1254, 0.1254, 0.1254], ["Cd", "16e", 0.6201, 0.6201, 0.6201], ["Te", "4a", 0, 0, 0], ["Te", "24g", 0.5011, 0.25, 0.25], ["Se", "4b", 0.5, 0.5, 0.5]], "relaxed_in": "r²SCAN+rVV10", "starting_structure": "an ordered model of a disordered alloy, made by putting other elements into a structure from the Materials Project or the Crystallography Open Database and relaxing it with the learned potential PET-OMat", "slab": {"atoms": 96, "thickness_A": 17.3, "surface_cell": {"a": 12.93, "b": 15.84, "gamma": 114.1}}}, "ground_state": {"method": "r²SCAN+rVV10", "program": "dft", "energy_above_hull_meV_per_atom": 7, "magnetic_order": "none"}, "notes_on_the_results": {"notes": ["Relaxing moves Cd atoms by up to 1.6 Å, so the values are of a face that has rearranged, and may no longer end as it was cut.", "A calculation of the band edges in HSE06 failed.", "The values leave out spin–orbit coupling, which takes the crystal's gap from 0.98 to 0.73 eV, and can move both band edges.", "Another cut of this face gives 0.56 J/m², as the mean of its two sides.", "Another cut of this face, which the learned potential puts about as low or lower, wasn't calculated to the end or failed a check.", "The remaining notes are on the crystal's structure and ground state.", "The ground state's band edges weren't searched for again with spin–orbit coupling, so its gap with that may be too wide."]}, "run_times": {"this_property": ["The learned potential PET-OMat, first guess at the structure, which DFT may not use (16 atoms): 8 s on 4 vCPUs (Intel Xeon).", "The learned potential PET-OMat, screening and relaxations of candidate slabs, 4 runs (at most 128 atoms): from 54 s (1 face) to 2.8 min (7 faces) on 16 vCPUs, summing to 7.4 min.", "r²SCAN+rVV10 single point, 26 runs: from 23 s (32 atoms, 4 k-points, cell with vacuum) to 11 min (96 atoms, 20 k-points, cell with vacuum) on 16 vCPUs (AMD EPYC), summing to 98 min.", "r²SCAN+rVV10 single point, 5 runs: from 71 s (16 atoms, 72 k-points) to 5.3 min (48 atoms, 12 k-points, cell with vacuum) on 4 vCPUs, summing to 12 min.", "r²SCAN+rVV10 single point, 2 runs (cell with vacuum): 6 s (64 atoms, 6 k-points) and 6 s (48 atoms, 12 k-points) on one H100 GPU.", "r²SCAN+rVV10 relaxation in a fixed cell, 2 runs (cell with vacuum): 6 s (48 atoms, 6 k-points, 4 steps) and 8 s (64 atoms, 4 k-points, 6 steps) on one H100 GPU.", "r²SCAN+rVV10 relaxation in a fixed cell, 8 runs (cell with vacuum): from 57 s (32 atoms, 9 k-points, 6 steps) to 5.4 min (96 atoms, 4 k-points, 8 steps) on 16 vCPUs, summing to 27 min.", "r²SCAN+rVV10 single point with band energies, 5 runs (cell with vacuum): from 2.3 min (48 atoms, 16 k-points, bands at 12 k-points) to 11 min (80 atoms, 12 k-points, bands at 12 k-points) on 16 vCPUs (AMD EPYC), summing to 37 min.", "r²SCAN+rVV10 single point with band energies, 2 runs (16 atoms, bands at 1 k-point): 12 s (3×3×3 k-mesh) and 19 s (4×4×4 k-mesh) on 4 vCPUs (AMD EPYC).", "HSE06 single point (16 atoms, 3×3×3 k-mesh): 41 s on 16 vCPUs (AMD EPYC).", "HSE06 single point, 3 runs (4 k-points, cell with vacuum): from 23 min (48 atoms) to 4.7 h (64 atoms) on 32 vCPUs, summing to 6.0 h.", "HSE06 single point (32 atoms, 4 k-points, cell with vacuum): 37 min on 16 vCPUs (AMD EPYC).", "HSE06 single point, out of memory (64 atoms, 4 k-points, cell with vacuum): 21 s on 16 vCPUs (AMD EPYC).", "Together these used 250 vCPU-hours and 27 s of an H100.", "These runs were for 8 cuts of its faces together."]}}